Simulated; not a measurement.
{"step": "cyclo[CH(SiI2)CHCHCHCH]* → cyclo[CH(SiI)CHCHCHCH]* + I*", "face": "CsCl-type RuSi(110)", "about": "Part of a network of reactions for the thermal atomic layer deposition of RuSi on itself. The slab was cut from the crystal at rev-vdW-DF2's lattice (a = 2.931 Å), and is 6.3 Å thick, with its lowest 50% of atoms held and Ru and Si outermost. In rev-vdW-DF2 it had the lowest surface energy of 8 endings of 5 low-index faces that aren't polar, each in its smallest cell, at chemical potentials midway between those of the film's equilibria with its two neighbouring solids. In rev-vdW-DF2's tests of this slab with Cl, CO and an adatom, a finer k-mesh than the energies' moved an energy of adsorption by up to 0.03 eV (1.5%), a wider cell (where the site was the same) by 0.02 eV (1.1%), and more held layers by 0.04 eV (2.2%), where the percentages are of those energies' mean size. The film is taken to be this form of the crystal, though it may grow in another, or be amorphous.", "method": "Plane-wave PAW DFT in our DFT code. rev-vdW-DF2 made the structures and vibrations, from starts that learned potentials proposed, and r²SCAN+rVV10, optB88-vdW and RPBE are single points on those structures. optB88-vdW is close kin to rev-vdW-DF2, so their agreement shows little, and RPBE has no dispersion, so it binds large fragments too weakly. A star marks what is adsorbed. Each fragment is alone in its cell on a clean face, where a film that grows is crowded and rough. Energies are electronic, with no zero-point energy unless they say so. The slab is Ru32Si32, with its lowest 32 atoms held, in a cell of 0.97 nm² by 22.5 Å, with a dipole correction. Its k-mesh is 2×2 shifted for structures and 3×3 for energies, which are extrapolated from a Gaussian smearing of 0.2 eV. Each energy had a search for lower electronic states. rev-vdW-DF2's also tested for a magnet, and the other methods have spin only where it found one. Wavenumbers are with the slab held still, so by the reduced mass the stretch of a bond to one of its atoms is too low, by up to about half where that atom is much the lighter. Reactants and products are each at their lowest found, and apart, from runs that aren't among those timed here. Atoms count as bonded within 1.22 times the sum of their covalent radii plus 0.1 Å, and hollows of different stacking aren't told apart.", "search": "The learned potential PET-MAD began 18 scans and 40 guesses with the bonds half made, and refined the lowest, which it also tried at 24 other places. Another learned potential climbed from 32 copies of the lowest tops. DFT tried 4 of the lowest paths, and a lower one may exist. Moves between sites and conformers are taken to be faster than the step. One calculator jumped between all these structures, which is the likely cause of any warning on its trajectory's energy.", "known_errors": ["Against 15 barriers of small molecules on Ru, Rh, Ir and NiAl, derived from measurements (three are those of functionals that match molecular beams, one of them RPBE), the mean absolute error was 0.41 eV (46% of the mean size) in rev-vdW-DF2, 0.50 (55%) in r²SCAN+rVV10, 0.35 (39%) in optB88-vdW and 0.16 (18%) in RPBE. On average rev-vdW-DF2 put the 7 from the gas 0.56 eV (77%) too low, the 5 splittings on the surface 0.29 eV (31%) too low and the 3 recombinations 0.28 eV (22%) too high. In rev-vdW-DF2, 29 differences between them of over 0.2 eV (0.87 on average) were 58% off, and 86% had the right sign. So rev-vdW-DF2 missed our pass mark (0.2 eV and 25%, with differences under 50% off and 85% right in sign). RPBE met it. Trends between faces are barely tested. No measured case had a halogen, a precursor or a large ligand, or was on Mo or a silicide.", "A random 162 steps were searched again on PET-MAD alone, about three times as hard and from another seed. In rev-vdW-DF2 its top was over 0.1 eV lower (about 14% of a typical barrier) in 24, and that much higher in 11. Only 10 of the lower ones were converged saddles that lead to the products, and those were at most 0.5 eV lower.", "As a test of the program alone, VASP made r²SCAN+rVV10 single points on the same structures for 1099 steps of smaller fragments without spin. Its barriers differed from our DFT code's by a mean 0.004 eV (0.6% of their mean size), and by at most 0.03."], "outcome": "The top is a saddle that was converged on DFT's forces, with a negative curvature along its mode. DFT relaxations from its two sides gave the structures before and after it. Those could stop at 0.05 eV/Å, so either may be a shelf and no true minimum.", "top_above_the_reactants_eV": {"rev-vdW-DF2": 0.2, "r²SCAN+rVV10": 0.22, "optB88-vdW": 0.25, "RPBE": 0.23, "range": "0.05 eV, 22% of their mean size (0.05 eV without RPBE)"}, "reaction_energy_eV": {"rev-vdW-DF2": -0.35, "r²SCAN+rVV10": -0.37, "optB88-vdW": -0.26, "RPBE": -0.43, "range": "0.17 eV, 48% of their mean size (0.11 eV without RPBE)", "signs": "agree"}, "rates": {"about": "By transition-state theory, at kT/h over the highest in free energy of the top and the two sides, with no tunnelling, diffusion or count of equivalent paths. Where two fragments meet, a constant is per site, and is to be multiplied by both coverages. The adsorbate's atoms vibrate harmonically on a rigid slab, with imaginary modes and those under 50 cm⁻¹ raised to that, which understates the entropy of what is loosely bound.", "°C": [200, 300, 400], "forward": {"rev-vdW-DF2_zero_point_change_to_the_top_eV": -0.01, "rev-vdW-DF2_prefactor_over_the_top_at_300_°C_per_s": "2.3e+12", "log10_rate_constant_per_s": {"rev-vdW-DF2": [10.4, 10.7, 11.0], "r²SCAN+rVV10": [10.1, 10.5, 10.8], "optB88-vdW": [9.8, 10.3, 10.6], "RPBE": [10.0, 10.4, 10.7], "range": [0.6, 0.4, 0.4], "range_without_RPBE": [0.6, 0.4, 0.4]}}, "backward": {"rev-vdW-DF2_zero_point_change_to_the_top_eV": 0.0, "rev-vdW-DF2_prefactor_over_the_top_at_300_°C_per_s": "1.6e+12", "log10_rate_constant_per_s": {"rev-vdW-DF2": [6.4, 7.5, 8.2], "r²SCAN+rVV10": [6.0, 7.0, 7.8], "optB88-vdW": [6.8, 7.7, 8.4], "RPBE": [5.2, 6.4, 7.3], "range": [1.6, 1.3, 1.1], "range_without_RPBE": [0.8, 0.7, 0.6]}}}, "in_rev-vdW-DF2": {"apart": {"cyclo[CH(SiI2)CHCHCHCH]*": "Si to 1 Ru and 1 Si; I to 1 Ru; C to 1 Ru (×4)", "I*": "I to 2 Ru", "cyclo[CH(SiI)CHCHCHCH]*": "Si to 2 Ru and 1 Si; C to 1 Ru (×4)"}, "along_the_path": {"before": {"eV_against_the_top_on_the_structures_mesh": -0.2, "parting_Si2–I3_Å": 2.64, "bonded": "Si to 1 Ru and 1 Si; I to 1 Ru; C to 1 Ru (×4)"}, "top": {"eV_against_the_top_on_the_structures_mesh": 0.0, "parting_Si2–I3_Å": 2.87, "bonded": "Si to 2 Ru and 1 Si; I to 1 Ru; C to 1 Ru (×4)"}, "after": {"eV_against_the_top_on_the_structures_mesh": -0.24, "parting_Si2–I3_Å": 3.46, "bonded": "Si to 2 Ru and 1 Si; I to 2 Ru; C to 1 Ru (×4)"}}, "at_the_top": {"bonds_to_the_slab_Å": {"Si2–Ru(s)": [2.37, 2.72], "Si2–Si(s)": [2.64], "I3–Ru(s)": [2.78], "C6–Ru(s)": [2.36], "C8–Ru(s)": [2.27], "C10–Ru(s)": [2.28], "C12–Ru(s)": [2.34]}, "own_bonds_Å": {"I1–Si2": 2.54, "Si2–I3": 2.87, "Si2–C4": 1.96, "C4–C6": 1.52, "C6–C8": 1.42, "C8–C10": 1.49, "C4–C12": 1.52, "C10–C12": 1.42}, "bader_charge_e": -0.24, "bader_charges_e": {"I1": -0.46, "Si2": 1.27, "I3": -0.28, "C4": -0.6, "C6": -0.12, "C8": -0.12, "C10": -0.12, "C12": -0.12}, "work_function_eV": {"clean": 5.14, "with_it": 4.7}, "d_band_centre_of_the_bonded_atoms_when_clean_eV": -1.33, "largest_move_of_a_slab_atom_Å": 0.22, "wavenumbers_cm-1": "26i 37 46 51 85 105 146 151 187 236 260 325 341 379 397 573 652 742 766 796 805 875 915 918 960 966 1039 1052 1062 1146 1224 1297 1323 1374 2867 3079 3084 3096 3107", "structure_Å": "I1 0.00 0.00 3.94; Si2 -1.54 -0.17 1.93; I3 -2.47 -2.78 2.65; C4 -3.17 0.70 2.57; H5 -3.07 0.62 3.67; C6 -4.57 0.19 2.23; H7 -4.89 -0.78 2.60; C8 -5.45 1.30 2.15; H9 -6.48 1.28 2.51; C10 -4.64 2.55 2.14; H11 -5.04 3.50 2.48; C12 -3.27 2.19 2.25; H13 -2.52 2.88 2.63; Si(s) -2.96 0.43 -0.22; Ru(s) -2.10 -2.01 0.01; Ru(s) -0.44 0.39 -0.09; Ru(s) -5.41 0.44 0.04; Ru(s) -3.77 2.77 0.04"}}, "run_times": ["a search for a fragment's poses with the learned potential PET-MAD (77 atoms): 407 s on 16 vCPUs (AMD EPYC).", "a search for a step's saddles with the learned potential PET-MAD (77 atoms): 532 s on 16 vCPUs (Intel Xeon).", "rev-vdW-DF2 search for a saddle and its ends in our DFT code, with the learned potential PET-MAD choosing the steps, 2 runs (77 atoms): 228 to 1,241 s each on 16 vCPUs (AMD EPYC, Intel Xeon).", "rev-vdW-DF2 relaxation of a slab in our DFT code (64 atoms): 22 s on 16 vCPUs (AMD EPYC).", "rev-vdW-DF2 single point on a slab in our DFT code, with a search for lower electronic states, 3 runs (64 to 77 atoms): 13 to 509 s each on 16 vCPUs (AMD EPYC, Intel Xeon).", "r²SCAN+rVV10 single point on a slab in our DFT code, with a search for lower electronic states, 2 runs (64 to 77 atoms): 57 to 212 s each on 16 vCPUs (AMD EPYC, Intel Xeon).", "optB88-vdW single point on a slab in our DFT code, with a search for lower electronic states, 2 runs (64 to 77 atoms): 25 to 30 s each on 16 vCPUs (AMD EPYC).", "RPBE single point on a slab in our DFT code, with a search for lower electronic states, 2 runs (64 to 77 atoms): 15 to 20 s each on 16 vCPUs (AMD EPYC).", "searches for saddles and their ends with a learned potential, and not DFT (77 atoms): 7 s on one shared H100.", "rev-vdW-DF2 force constants of an adsorbate by finite differences in our DFT code, 3 runs (77 atoms): 257 to 1,742 s each on 16 vCPUs (AMD EPYC, Intel Xeon)."]}